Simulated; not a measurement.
{"formula": "Nb2Fe3Ge", "space_group": "R-3m", "property": "orbital make-up of the electronic states", "method": {"name": "r²SCAN, with Löwdin's projections of the states", "program": "our DFT code", "known_error": "In our tests on 61 crystals, our DFT code and VASP agreed within 0.05 eV on a centre and 1 point on a share nine times in ten, but another choice of orbitals often changes a share by 10 to 60% of itself, and typically moves a centre by 0.1 eV, or by 0.3 for an early metal's d and 0.7 for a metal's p."}, "notes": ["Our DFT code projects the states on free atoms' orbitals, made orthogonal by Löwdin's method, and our own script averages over energy, so counts and shares are approximate.", "A shell's centre is the mean energy of the middle 80% of its filled states, over all its element's atoms, and its marks are the means around their 10% and 90% points. Its count includes its share of the bonds, so a formally empty shell has one too.", "Energies are from the Fermi level, and states are counted down to −12 eV, or −17 for Nb 4d, Ge 4s and Ge 4p. A shell may have gaps between its marks, so its centre is a mean and needn't be a level. Weight in a distant band can pull a mark far out, and the centre too.", "Densities of states are of both spins, and are converged to about 5%, except beside narrow peaks and in dips. Those at the Fermi level are averaged over about 0.1 eV, so beside a steep edge they take in its tail.", "The rest of the states lies in shells that aren't named, such as most elements' outer s, or in no orbital, as between the atoms. Most metals' empty p shells aren't projected on, so their neighbours' counts and shares take in part of that weight.", "The remaining notes are on the crystal's structure and ground state.", "r²SCAN puts the magnetic metals Cr, Fe and Co too low in energy beside many of their compounds, so one that has been made can seem unstable, most of all where that element is among its competing phases.", "r²SCAN can give a metal moments that are too large, or that the real one lacks, and can choose the wrong order."], "caution": "The crystal's structure or ground state is in some doubt; see the notes after the results.", "values": {"filled_shells": {"Nb 4d": {"electrons_per_atom": 4.4, "centre_eV": -2.19, "lower_mark_eV": -5.0, "upper_mark_eV": -0.4}, "Fe 3d": {"electrons_per_atom": 6.7, "centre_eV": -2.7, "lower_mark_eV": -4.5, "upper_mark_eV": -1.0}, "Ge 4s": {"electrons_per_atom": 1.3, "centre_eV": -9.93, "lower_mark_eV": -10.8, "upper_mark_eV": -4.2}, "Ge 4p": {"electrons_per_atom": 3.1, "centre_eV": -4.24, "lower_mark_eV": -6.2, "upper_mark_eV": -1.5}}, "states_at_the_fermi_level_per_eV_per_atom": 1.02, "mean_states_per_eV_per_atom_in_ranges_from_the_fermi_level": {"−1.5 to 0 eV": 0.98, "−0.3 to 0 eV": 0.96, "0 to 0.3 eV": 0.78, "0 to 1.5 eV": 0.82}, "shares_at_the_fermi_level_percent": {"Nb 4d": 47, "Fe 3d": 41, "Ge 4p": 4, "the rest": 8}, "states_at_the_fermi_level_per_eV_per_atom_of_its_element": {"Nb 4d": 1.42, "Fe 3d": 0.83, "Ge 4s": 0.023, "Ge 4p": 0.23}}, "structure": {"cell": {"a": 4.854, "c": 12.272}, "sites": [["Nb", "6c", 0, 0, 0.375], ["Fe", "9d", 0.5, 0, 0.5], ["Ge", "3a", 0, 0, 0]], "relaxed_in": "r²SCAN", "starting_structure": "a calculated one from the Alexandria database"}, "ground_state": {"method": "r²SCAN", "program": "our DFT code", "energy_above_hull_meV_per_atom": 29, "magnetic_order": "antiferromagnetic"}, "notes_on_the_results": {"notes": ["Within 1.5 eV of the Fermi level the density of states, per eV and atom and averaged over about 0.1 eV, is highest (1.94) at −1.45 eV. It stays above half of that from −2.98 to −1.12 eV, which reaches beyond those 1.5 eV. Within 1.5 eV of the Fermi level it is lowest (0.46) at +0.85 eV.", "The remaining notes are on the crystal's structure and ground state.", "Another structure of this formula, one built by analogy with a form of Nb₂Co₃Ge, in space group P6_3/mmc, lies 10 meV per atom below the crystal."]}, "run_times": {"this_property": ["Our DFT code, r²SCAN single point with density of states (12 atoms, 9×9×9 k-mesh, 16×16×16 k-mesh for the density of states, spin-polarised): 45 s on 16 vCPUs (AMD EPYC)."]}}